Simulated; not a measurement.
{"formula": "Sr2Fe2OS2F2", "space_group": "I4/mmm", "property": "band gap", "method": {"name": "HSE06, without phonons or spin–orbit coupling", "program": "dft", "known_error": "In our tests on 44 magnetic insulators of 3d metals, HSE06 missed the measured gap, mostly an edge of absorption, by 0.7 eV on average, and was usually too wide."}, "notes": ["Whether the gap is direct is judged in the zone of the magnetic cell, which is 4 times as large as the crystal's primitive cell and folds its bands.", "Excitations within a partly filled d shell can absorb light far below this gap.", "The remaining notes are on the crystal's structure and ground state.", "r²SCAN can choose the wrong magnetic order, or give one to a crystal that really has none."], "structure": {"cell": {"a": 4.013, "c": 18.081}, "sites": [["Sr", "4e", 0, 0, 0.1708], ["Fe", "4c", 0, 0.5, 0], ["O", "2a", 0, 0, 0], ["S", "4e", 0, 0, 0.4071], ["F", "4d", 0, 0.5, 0.25]], "relaxed_in": "r²SCAN", "starting_structure": "a measured one from the Crystallography Open Database"}, "values": {"band_gap_eV": 3.03, "gap_type": "indirect, but nearly direct", "least_direct_gap_eV": 3.05}, "ground_state": {"method": "r²SCAN", "program": "dft", "energy_above_hull_meV_per_atom": 23, "band_gap_eV": 0.61, "magnetic_order": "antiferromagnetic"}, "run_times": {"this_property": ["HSE06 single point with band energies (36 atoms, 12 k-points, bands at 4 k-points, spin-polarised): 56 s on 32 vCPUs (AMD EPYC)."]}}